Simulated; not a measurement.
{"formula": "SrTa2O6", "space_group": "P-31m", "property": "Seebeck coefficient against doping and temperature", "of": {"carriers": "holes"}, "method": {"name": "Boltzmann equation at a constant relaxation time, on HSE06's bands with spin–orbit coupling, as our own script fitted them to its levels and r²SCAN's", "program": "The DFT code and BoltzTraP2 26.3.1", "known_error": "In our only tests with gaps over 1 eV in r²SCAN, on three oxides and TiCoSb, whose gaps reach 2.2 eV, it fell short of all 14 measured coefficients, typically by a third."}, "notes": ["BoltzTraP2 interpolated the bands from 86 k-points that symmetry leaves distinct, and misses further points near the edges by about 2 meV.", "Each mass is that of one parabolic band with as many holes and the same conductivity or Seebeck coefficient.", "The values without an axis are for grains of all orientations side by side.", "While one sign of carrier conducts, the coefficient depends on how the relaxation time changes with energy, and not on its length. The second set of values has scattering in proportion to the density of states, which in doped crystals missed measurements by more, nearly always falling short, and sometimes had the wrong sign.", "Doping only moves the Fermi level in the static crystal's bands, which is crude at 10²¹ per cm³. Phonon drag and polarons are left out, and whether the crystal can be so doped or so heated isn't calculated.", "The remaining notes are on the crystal's structure and ground state.", "In a wide-gap oxide of Ti, V, Nb, Ta, Mo or W, the gap in r²SCAN is typically 0 to 15% below the measured edge of absorption, by our tests."], "caution": "Some of these results are doubtful; see the notes after them.", "structure": {"cell": {"a": 5.314, "c": 5.305}, "sites": [["Sr", "1a", 0, 0, 0], ["Ta", "2d", "1/3", "2/3", 0.5], ["O", "6k", 0.3817, 0, 0.2934]], "relaxed_in": "r²SCAN", "starting_structure": "a calculated one from the Alexandria database"}, "values": {"net_doping_per_cm3": [1e+18, 1e+19, 1e+20, 1e+21], "seebeck_coefficient_microvolt_per_K": {"300 K": [742, 544, 347, 155], "600 K": [813, 614, 416, 220], "900 K": [854, 656, 458, 261]}, "seebeck_coefficient_with_scattering_by_density_of_states_microvolt_per_K": {"300 K": [630, 433, 246, 105], "600 K": [749, 550, 354, 166], "900 K": [802, 604, 406, 212]}, "seebeck_coefficient_by_axis_microvolt_per_K": {"a": {"300 K": [737, 539, 342, 150], "600 K": [817, 619, 421, 227], "900 K": [867, 669, 471, 275]}, "c": {"300 K": [747, 549, 352, 160], "600 K": [808, 609, 411, 213], "900 K": [838, 640, 441, 243]}}, "conductivity_over_relaxation_time_1e18_per_ohm_m_s": {"300 K": [0.01, 0.1, 1.0, 9.3], "600 K": [0.0074, 0.074, 0.73, 6.9], "900 K": [0.0055, 0.055, 0.55, 5.2]}, "conductivity_over_relaxation_time_by_axis_1e18_per_ohm_m_s": {"a": {"300 K": [0.0083, 0.083, 0.82, 7.4], "600 K": [0.006, 0.06, 0.59, 5.5], "900 K": [0.0046, 0.046, 0.46, 4.4]}, "c": {"300 K": [0.014, 0.14, 1.4, 13], "600 K": [0.01, 0.1, 1.0, 9.6], "900 K": [0.0073, 0.073, 0.72, 6.8]}}, "fermi_level_below_the_valence_band_top_eV": {"300 K": [-0.15, -0.09, -0.03, 0.04], "600 K": [-0.37, -0.25, -0.13, 0.0], "900 K": [-0.61, -0.43, -0.26, -0.07]}, "conductivity_mass_in_electron_masses": {"300 K": [2.8, 2.8, 2.8, 3.0], "600 K": [3.8, 3.8, 3.8, 4.1], "900 K": [5.1, 5.1, 5.1, 5.4]}, "seebeck_mass_in_electron_masses": {"300 K": [6.9, 6.9, 6.8, 6.4], "600 K": [5.9, 5.9, 5.9, 5.7], "900 K": [5.5, 5.5, 5.4, 5.3]}, "highest_power_factor_over_relaxation_time_1e10_W_per_m_K2_s": {"300 K": 23, "600 K": 33, "900 K": 35}, "doping_at_that_power_factor_per_cm3": {"300 K": 8e+20, "600 K": 1e+21, "900 K": 1e+21}, "seebeck_coefficient_at_that_power_factor_microvolt_per_K": {"300 K": 174, "600 K": 220, "900 K": 261}, "gap_of_these_bands_eV": 6.01}, "ground_state": {"method": "r²SCAN", "program": "dft", "energy_above_hull_meV_per_atom": 36, "magnetic_order": "none"}, "notes_on_the_results": {"notes": ["The bands are r²SCAN's, corrected by a fit to HSE06's own levels at 44 k-points. Near the edges the fit misses a point that is left out of it by about 3 meV, on average.", "The bands have a gap of 6.01 eV, against a gap of 4.90 eV in r²SCAN with spin–orbit coupling.", "Within 0.3 eV of their top, the valence bands have maxima at Γ (one valley), at M (3 valleys, 0.03 eV lower), at a point near k = (0.67, −0.33, 0.1) (2 valleys, 0.08 eV lower), at Γ (one valley, 0.14 eV lower) and further off at other points. Here k is in the reciprocal axes of the conventional cell. Valleys with a barrier of under 15 meV between them count as one.", "The highest power factor is sought among the dopings of 10¹⁷ to 10²¹ per cm³ that give the coefficient the carriers' own sign, and leave the Fermi level within 0.5 eV of the gap. At 600 and 900 K it is still rising at one of those limits.", "The remaining notes are on the crystal's structure and ground state.", "The crystal lies 36 meV per atom above another structure of this formula, a measured one (COD 1534928) in space group Pnma."]}, "run_times": {"this_property": ["r²SCAN+SOC single point with band energies, 2 runs (9 atoms, 81 k-points): 9 s (bands at 44 k-points) and 11 s (bands at 70 k-points) on 16 vCPUs (AMD EPYC).", "r²SCAN+SOC single point with band energies (9 atoms, 81 k-points, bands at 13 k-points): 17 s on 4 vCPUs (Intel Xeon).", "Gaussian-process model of a hybrid's correction to the bands, 3 runs: 2 s each on 4 vCPUs (AMD EPYC), summing to 6 s.", "HSE06+SOC single point with band energies, 2 runs (9 atoms, 4×4×4 k-mesh, light settings): 61 s (bands at 18 k-points) and 1.8 min (bands at 13 k-points) on 16 vCPUs.", "BoltzTraP2, band interpolation and Boltzmann transport (9 atoms, 12 bands, 86 irreducible k-points): 8 s on 4 vCPUs (AMD EPYC).", "BoltzTraP2, band interpolation and search for valleys (9 atoms, 12 bands, 86 irreducible k-points): 3 s on 4 vCPUs (AMD EPYC).", "Together these used 52 vCPU-minutes."]}}